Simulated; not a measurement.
{"formula": "SrNi2In", "space_group": "Pmma", "property": "electric field gradients and quadrupole couplings", "method": {"name": "r²SCAN", "program": "our DFT code", "known_error": "In our tests on 74 crystals, none a known magnet or with a U, 83 quadrupole couplings lay typically 10% from the measured ones, but small ones can be far off, and in four salts with nearly degenerate d orbitals Fe's Mössbauer splittings were mostly 1.6 to 3 times too large."}, "notes": ["The gradients are for atoms at rest. Vzz is the tensor's principal value of largest size. A coupling is the size of eQVzz/h, for the isotope's tabulated quadrupole moment Q (Stone, IAEA, INDC(NDS)-0833, 2021). A site's number counts its element's sites in the structure's order.", "Spin–orbit coupling is left out, which can move the gradients at and beside In. In our tests it moved some heavy elements' by next to nothing, and Bi's in Bi₂Se₃ by over half.", "The gradients are those of the magnetic state, whose order, uneven filling of the orbitals or slight distortion can give a site a gradient or an asymmetry that the structure's symmetry forbids. Where it makes a site's atoms differ, the largest is given. An NQR line leaves out the hyperfine field of that order, which would split it."], "caution": "Some of these results are doubtful; see the notes after them.", "structure": {"cell": {"a": 5.293, "b": 4.052, "c": 7.425}, "sites": [["Sr", "2e", 0.25, 0, 0.2991], ["Ni", "2b", 0, 0.5, 0], ["Ni", "2e", 0.25, 0, 0.9172], ["In", "2f", 0.25, 0.5, 0.6919]], "relaxed_in": "r²SCAN", "starting_structure": "a calculated one from the Open Quantum Materials Database"}, "values": {"sites": {"Sr": {"Vzz_1e21_V_per_m2": 1.78, "asymmetry": 0.72, "isotope": "87Sr", "quadrupole_coupling_size_MHz": 13.1, "highest_NQR_line_MHz": 2.09}, "Ni1": {"Vzz_1e21_V_per_m2": 1.06, "asymmetry": 0.12, "isotope": "61Ni", "quadrupole_coupling_size_MHz": 4.14, "highest_NQR_line_MHz": 2.08}, "Ni2": {"Vzz_1e21_V_per_m2": 1.92, "asymmetry": 0.24, "isotope": "61Ni", "quadrupole_coupling_size_MHz": 7.52, "highest_NQR_line_MHz": 3.8}, "In": {"Vzz_1e21_V_per_m2": -8.59, "asymmetry": 0.9, "Vzz_axis": "along c", "isotope": "115In", "quadrupole_coupling_size_MHz": 160, "highest_NQR_line_MHz": 24.9}}}, "ground_state": {"method": "r²SCAN", "program": "our DFT code", "energy_above_hull_meV_per_atom": 79, "magnetic_order": "ferromagnetic", "kind_of_order_is_decided_in_this_method": false}, "notes_on_the_results": {"notes": ["By Löwdin's projections, In's p orbital along the axis of Vzz holds 0.83 electrons, and the two across it 0.73 each on average. These counts move charge from anions to cations, so they compare only between sites with like neighbours, and to about 0.03 electron. In our tests an imbalance of under 0.2 electron followed the gradient poorly.", "The gradient at Ni1 and Ni2 is less sure than the known error says. In our repeats of gradients over 0.3 × 10²¹ V/m² that passed our other checks, our DFT code's and VASP's sizes differed by over a quarter at 17 of 48 sites of Ni and 12 of 44 of Ir, against 4% of all others.", "At Sr, Ni1 and Ni2, a coarser mesh of k-points may change the gradient by up to a quarter, or by 0.04 × 10²¹ V/m² where it is small.", "Where the asymmetry is near 1, Vzz's sign and axis say little.", "The remaining notes are on the crystal's structure and ground state.", "The magnetic order is undecided, since the lowest states are too close to rank with confidence. DFT often gives a metal weak moments that the real one lacks, so this one's may not be real."]}, "run_times": {"this_property": ["Our DFT code, r²SCAN single point with electric field gradients, 2 runs (8 atoms, spin-polarised): 1.9 min (1,188 k-points) and 3.3 min (2,464 k-points) on 16 vCPUs (AMD EPYC).", "Our DFT code, r²SCAN single point (8 atoms, 540 k-points, spin-polarised): 49 s on 16 vCPUs (AMD EPYC).", "Together these used 97 vCPU-minutes."]}}